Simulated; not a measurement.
{"formula": "SrAs2O4", "space_group": "C2", "property": "lattice thermal conductivity", "of": {"temperature_K": 300}, "method": {"name": "the phonons' Boltzmann equation by relaxation times, with three-phonon and isotope scattering, and wave-like tunnelling between branches, on forces from r²SCAN+rVV10", "program": "The DFT code and phono3py 4.13, with our own scripts for the force constants", "known_error": "In our tests near 300 K, some in PBEsol, crystals that were too anharmonic for this method or had imaginary modes came out at 0.3 to 4 times the measured value."}, "notes": ["The crystal is taken as perfectly ordered, and any mixing of its elements on one kind of site, as in a solid solution, would usually lower the conductivity, and greatly if their masses differ widely.", "An element's sites are numbered in the order in which the structure lists them.", "Wavevectors q are in the reciprocal axes of the conventional cell.", "The remaining notes are on the crystal's structure and ground state.", "The gap in r²SCAN+rVV10 is typically 20 to 30% too narrow, by our tests."], "caution": "Some of these results are doubtful; see the notes after them.", "values": {"conductivity_W_per_m_K": null}, "structure": {"cell": {"a": 17.57, "b": 4.435, "c": 6.315, "beta": 93.12}, "sites": [["Sr", "4c", 0.2462, 0, 0.2501], ["As", "4c", 0.0954, 0.4641, 0.4253], ["As", "4c", 0.0915, 0.9651, 0.7835], ["O", "4c", 0.1049, 0.5706, 0.7074], ["O", "4c", 0.1067, 0.0702, 0.5047], ["O", "4c", 0.1821, 0.0103, 0.8969], ["O", "4c", 0.1896, 0.5083, 0.3677]], "relaxed_in": "r²SCAN+rVV10", "starting_structure": "a guess, made by putting other elements into another crystal's structure, and relaxing or resizing it with learned potentials"}, "ground_state": {"method": "r²SCAN+rVV10", "program": "dft", "energy_above_hull_meV_per_atom": 13, "magnetic_order": "none"}, "notes_on_the_results": {"notes": ["The conductivity isn't settled, since the fitted force constants give imaginary phonons, among them one of 6i cm⁻¹ at the zone-boundary point q = (1, 0, 0) (in the Brillouin zone of C2), moving the atoms mostly along b, with 49% of its kinetic energy on As (25% on As1 and 25% on As2), 29% on Sr and 21% on O, which may be the fit's error or a real instability.", "With the imaginary modes simply left out, phono3py gives 1.8 W/(m K) at 300 K, as a mean over directions, with principal values from 0.73 to 3.3. That is by relaxation times and tunnelling, and without four-phonon scattering. It may be far off, and counts as no value. In our test in DFT, five real crystals with modes of up to 110i cm⁻¹ came out at 0.3 to 1.9 times their measured conductivities.", "Its harmonic spectrum, by frozen waves, leaves it unsettled whether any mode is imaginary. The lowest came out at 8i cm⁻¹ at the zone-boundary point q = (1, 0, 0).", "The remaining notes are on the crystal's structure and ground state.", "Learned potentials relaxed some other structures of this formula and put them higher, and DFT didn't calculate them, so one may still be lower."]}, "run_times": {"this_property": ["Drawing of randomly displaced supercells: 3 s on 4 vCPUs (AMD EPYC).", "r²SCAN+rVV10 single point, 140 runs: from 8 s (56 atoms, 4 k-points) to 21 s (70 atoms, 2×2×2 k-mesh) on 16 vCPUs (AMD EPYC), summing to 28 min.", "r²SCAN+rVV10 single point, 6 runs: from 17 s to 25 s (both of those: 56 atoms, 3 k-points) on 4 vCPUs (AMD EPYC), summing to 2.1 min.", "r²SCAN DFPT permittivity and Born charges with their ground state (14 atoms, 36 k-points, further k-points of its own for the field's response): 18 s on 16 vCPUs (AMD EPYC).", "phono3py, harmonic phonons, after a fit of force constants to given forces (14 atoms, 594 q-points): 4.5 min on 16 vCPUs (AMD EPYC).", "phono3py, phonon Boltzmann transport by relaxation times with three-phonon scattering, after a fit of force constants to given forces (14 atoms, 594 q-points): 7.9 min on 16 vCPUs (AMD EPYC).", "Together these used 11 vCPU-hours."]}}